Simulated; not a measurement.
{"subject": "Segregation of Cl in place of Si to the coincidence interface of C54 TiSi2(001) with N-terminated TiN(111)", "series": ["Guests in place of Si at the coincidence interface of C54 TiSi2(001) with N-terminated TiN(111), in which the guest changes", "Cl in place of Si at the interfaces of TiSi2 (C54), in which the other material or the faces that meet changes"], "method": "Plane-wave PAW r²SCAN, at a cutoff of 510 eV, with no spin–orbit coupling, zero-point energy or entropy. The periodic cell has 253 sites and one guest for every 1.38 nm² of the interface, 12.6 Å from its images. Its size is fixed, and its second interface, whose atoms are held, is 11.9 Å away across the TiSi2. The learned potential PET-MAD proposed forms at the interface from 114 starts. r²SCAN relaxed 10 of those forms, mostly the likeliest to be lowest. The perfect crystal, in a cell of 96 sites, was searched likewise. Throughout, the perfect crystal included, the guest replaces one Si atom. It may prefer another sort of site, which isn't compared here. A guest beside a vacancy wasn't tried, and a large one may lie lower there. Nor was it tried on the sites of the TiN or inside that, where it may lie lower. Relaxations ran to 0.015 eV/Å, looser than the program's default, on 4 k-points with a Gaussian smearing of 0.25 eV. Each energy is a single point on 21 k-points, at a smearing of 0.15 eV, with a search for lower electronic states, extrapolated to no smearing. In those the program solves a few k-points and interpolates to the rest, which isn't its default, and the search's trials take a coarser mesh. The other cells' meshes are about as dense. The other methods are such single points on r²SCAN's lowest structures, scaled to their own volume of TiSi2: PBEsol (480 eV, lengths × 0.996) and RPBE (480 eV, lengths × 1.0114). Neighbours are an element's atoms up to 1.25 times as far as its nearest. A Bader charge is left out where the program warned that the basins are ill-defined. A segregation energy is a form's energy less that of the guest's lowest form in the perfect crystal, so a negative one means that the interface binds it. Whether the guest would dissolve or precipitate isn't tested.", "known_errors": "In our tests on 6 cases at interfaces, twice the area moved the lowest segregation energy by 0.04 eV on average (8% of the mean size, and at most 0.11 eV), and the change in the work of separation by 0.07 eV on average (8% of the mean size, and at most 0.18 eV). Harder searches on other potentials found a form over 0.05 eV lower, in the bulk or at the interface, in none of 20 random cases, and on the faces in 4 of 20. None of those tests had a compound wire or SiO2. ", "lab_check": "Too few measurements could be compared to pass or fail our segregation energies at interfaces. Against the only one, a loosely measured enthalpy at Al's interface with Al₂O₃, r²SCAN bound the guest too weakly, by 57% of the measured size.", "clean_interface": {"method": "r²SCAN", "surface_cells_of_wire_and_partner": [7, 19], "angle_between_their_shortest_lattice_vectors_deg": 4.2, "wire_strain_percent": 0, "partner_principal_strains_percent": [-3.1, -3.6], "wire_thickness_A": 11.9, "partner_thickness_A": 9.1, "wire_atoms_in_a_full_layer": 21, "wire_atoms_added_at_the_interface": -6, "wires_outer_layers": [{"atoms": 15, "spacing_from_the_partners_first_layer_A": 1.25}], "pairs_across_the_interface": {"Si-N": {"shortest_A": 1.71, "within_2.18_A": {"pairs_per_nm2": 8.7, "mean_A": 1.79}}, "Si-Ti": {"shortest_A": 2.63, "within_3.25_A": {"pairs_per_nm2": 7.3, "mean_A": 2.9}}, "Ti-N": {"shortest_A": 1.96, "within_2.77_A": {"pairs_per_nm2": 17.4, "mean_A": 2.04}}, "Ti-Ti": {"shortest_A": 2.81, "within_3.84_A": {"pairs_per_nm2": 17.4, "mean_A": 2.94}}}, "parted_face": "The faces keep the interface's own arrangement or number of atoms, so they aren't both perfect.", "work_of_adhesion_against_a_perfect_face_J_m2": 3.46, "work_of_parting_one_layer_within_the_wire_J_m2": 2.88, "doubts": ["Some of these results are doubtful; see the notes after them."], "found_by": "learned potentials' searches over translations and the number of the wire's formula units, with the lowest forms relaxed in r²SCAN. The orientation and termination were chosen, and the interface was kept sharp.", "antisites": "The clean interface already has Ti on a site of the crystal's Si (0.5 Å from the plane) and Si on sites of the crystal's Ti (2.7 to 3.0 Å from the plane). Sites here are named by their atoms in the clean cell. So a guest or vacancy in such an atom's place is really on the other sublattice, and its binding includes that antisite's removal, while the other element in its place restores the crystal's order.", "notes_on_the_results": {"doubts": ["At this strain the bare N-terminated face is metastable. "]}}, "doubts": ["Some of these results are doubtful; see the notes after them."], "in_the_perfect_crystal": [{"form": "in place of Si", "r²SCAN": {"site_without_the_guest": {"neighbours": "5 Si at a mean 2.66 Å and 5 Ti at a mean 2.67 Å", "Voronoi_volume_A3": 13.9}, "guest_to_neighbours_A": {"Ti": [2.49, 2.5, 2.67, 2.67, 2.75], "Si": [2.79, 2.79, 2.79, 2.94, 2.94, 3.22, 3.22, 3.24, 3.24]}, "guest_Voronoi_volume_A3": 14.9, "largest_move_of_the_host_A": 0.28, "guest_Bader_charge_e": -0.83}}], "at_the_interface": [{"form": "in place of Si, 2.6 Å from the plane", "such_places_per_nm2": 0.73, "r²SCAN": {"site_without_the_guest": {"neighbours": "5 Si at a mean 2.63 Å and 3 Ti at a mean 2.60 Å", "Voronoi_volume_A3": 15.9}, "guest_off_that_site_A": 0.36, "guest_to_neighbours_A": {"Ti": [2.48, 2.49, 2.54], "Si": [3.04, 3.12, 3.15, 3.23, 3.24, 3.33, 3.43, 3.48, 3.51, 3.57]}, "guest_Voronoi_volume_A3": 20.3, "largest_move_of_the_host_A": 1.5, "guest_Bader_charge_e": -0.75, "segregation_energy_eV": -1.96}}, {"form": "in place of Si, 2.6 Å from the plane", "such_places_per_nm2": 0.73, "r²SCAN": {"site_without_the_guest": {"neighbours": "4 Ti at a mean 2.62 Å and 6 Si at a mean 2.81 Å", "Voronoi_volume_A3": 15.0}, "guest_off_that_site_A": 0.39, "guest_to_neighbours_A": {"Ti": [2.38, 2.43, 2.47, 2.72], "Si": [2.94, 3.01, 3.08, 3.11, 3.13, 3.15, 3.26, 3.39, 3.53], "N": [3.28, 3.28, 3.29]}, "guest_Voronoi_volume_A3": 16.4, "largest_move_of_the_host_A": 0.39, "guest_Bader_charge_e": -0.87, "segregation_energy_eV": -1.45}}, {"form": "in place of Si, 1.8 Å from the plane", "such_places_per_nm2": 0.73, "r²SCAN": {"site_without_the_guest": {"neighbours": "3 Si at a mean 2.48 Å, 6 Ti at a mean 2.99 Å and 4 N at a mean 3.49 Å", "Voronoi_volume_A3": 16.3}, "guest_off_that_site_A": 0.92, "guest_to_neighbours_A": {"Si": [2.31], "Ti": [2.43, 2.55], "N": [2.65, 3.26]}, "guest_Voronoi_volume_A3": 17.9, "largest_move_of_the_host_A": 0.98, "guest_Bader_charge_e": -0.81, "segregation_energy_eV": -1.37}}, {"form": "in place of Si, 2.1 Å from the plane", "such_places_per_nm2": 0.73, "r²SCAN": {"site_without_the_guest": {"neighbours": "6 Si at a mean 2.63 Å and 3 Ti at a mean 2.67 Å", "Voronoi_volume_A3": 14.6}, "guest_off_that_site_A": 1.23, "guest_to_neighbours_A": {"Ti": [2.3, 2.57], "Si": [2.49, 2.65, 2.97], "N": [2.83]}, "guest_Voronoi_volume_A3": 17.9, "largest_move_of_the_host_A": 1.24, "guest_Bader_charge_e": -0.78, "segregation_energy_eV": -1.31}}, {"form": "in place of Si, 2.8 Å from the plane", "such_places_per_nm2": 0.73, "r²SCAN": {"site_without_the_guest": {"neighbours": "4 Ti at a mean 2.60 Å, 5 Si at a mean 2.75 Å and 2 N at a mean 3.73 Å", "Voronoi_volume_A3": 15.5}, "guest_off_that_site_A": 0.31, "guest_to_neighbours_A": {"Ti": [2.45, 2.48, 2.51, 2.67], "Si": [2.72, 2.97, 2.98, 3.06, 3.1, 3.38, 3.39], "N": [3.11]}, "guest_Voronoi_volume_A3": 16.7, "largest_move_of_the_host_A": 0.38, "guest_Bader_charge_e": -0.83, "segregation_energy_eV": -1.17}}, {"form": "off its site, 2.2 Å from the plane, with one Si site left empty 1.9 Å away", "such_places_per_nm2": 0.73, "r²SCAN": {"site_without_the_guest": {"neighbours": "6 Si at a mean 2.56 Å, 4 Ti at a mean 2.67 Å and 1 N at a mean 3.26 Å", "Voronoi_volume_A3": 13.3}, "guest_off_that_site_A": 1.86, "guest_to_neighbours_A": {"Ti": [2.48, 2.59, 2.69], "Si": [2.66, 2.67, 2.99, 3.23, 3.32], "N": [3.26, 3.31, 3.34]}, "guest_Voronoi_volume_A3": 19.1, "largest_move_of_the_host_A": 1.9, "segregation_energy_eV": -0.96}}, {"form": "in place of Si, 2.3 Å from the plane (the roomiest site)", "such_places_per_nm2": 0.73, "r²SCAN": {"site_without_the_guest": {"neighbours": "5 Si at a mean 2.61 Å and 4 Ti at a mean 2.95 Å", "Voronoi_volume_A3": 16.6}, "guest_off_that_site_A": 0.84, "guest_to_neighbours_A": {"Ti": [2.27, 2.47], "Si": [2.71, 2.94, 2.97, 3.02, 3.11, 3.11], "N": [3.06, 3.64, 3.72]}, "guest_Voronoi_volume_A3": 18.4, "largest_move_of_the_host_A": 0.53, "guest_Bader_charge_e": -0.77, "segregation_energy_eV": -0.92}}, {"form": "in place of Si, 1.2 Å from the plane (the tightest site)", "such_places_per_nm2": 0.73, "r²SCAN": {"site_without_the_guest": {"neighbours": "2 N at a mean 1.79 Å", "Voronoi_volume_A3": 11.6}, "guest_off_that_site_A": 1.21, "guest_to_neighbours_A": {"Si": [2.17], "N": [2.31], "Ti": [2.37, 2.39]}, "guest_Voronoi_volume_A3": 15.4, "largest_move_of_the_host_A": 0.55, "guest_Bader_charge_e": -0.84, "segregation_energy_eV": -0.09}}], "lowest_form": {"segregation_energy_eV": {"r²SCAN": -1.96, "PBEsol": -1.62, "RPBE": -1.86}, "agreement": "The methods agree on the sign. In r²SCAN, PBEsol and RPBE the interface binds the guest. They span 0.34 eV, or 17% of the largest."}, "cohesion": {"method": "The cell is parted between its two materials by 13 Å of vacuum, with a dipole correction, and relaxed. The change in the work of separation is the guest's energy on the faces less that in its lowest form at the interface (Rice and Wang's measure), so a positive one strengthens it and a negative one embrittles it. This is ideal brittle parting, with no plasticity, and it matters only as far as the guest gathers there. r²SCAN relaxed 6 of the potential's forms on the faces. The two materials stay joined at the cell's second interface.", "lab_check": "This sort missed its lab check, of the sign of a guest's effect on adhesion. With the guest in the lowest form that counted on either face, r²SCAN (in some cases r²SCAN+rVV10) had the right sign in 12 of 13 cases where it lowers a measured adhesion, and in 6 of 11 where it raises one (3 of 11 before we found values on oxides' faces unsound, and stopped counting them). With the guest kept on the wire's face those were 9 of 13 and 9 of 11. Most of the measurements are loose, and a bare face can be far more reactive than a real one.", "doubts": ["Some of these results are doubtful; see the notes after them."], "with_the_guest_on_the_face_of_the_wire": {"form": "in place of Si, 0.3 Å beyond the outermost plane of the face of TiSi2", "r²SCAN": {"site_without_the_guest": {"neighbours": "1 Si at a mean 2.31 Å and 3 Ti at a mean 2.56 Å"}, "guest_off_that_site_A": 0.44, "guest_to_neighbours_A": {"Ti": [2.45, 2.52, 2.6]}, "largest_move_of_the_host_A": 1.65, "guest_Bader_charge_e": -0.76, "change_in_work_function_eV": -0.18, "segregation_energy_eV": -4.39}, "change_in_work_of_separation_eV_per_guest": {"r²SCAN": -2.43, "PBEsol": -2.54, "RPBE": -2.45}, "at_this_coverage": {"r²SCAN": {"J_m2": -0.28, "percent_of_the_clean_work": -6.5}}, "agreement": "The methods agree on the sign. In r²SCAN, PBEsol and RPBE it lowers the work of this parting, which may not be the easiest. They span 0.11 eV, or 4% of the largest."}, "with_the_guest_on_the_face_of_the_other_material": "No form there counted, so there's no value, though that parting may be the easier one.", "notes_on_the_results": {"doubts": ["A form that counts on the faces moves three or more of the host's atoms by over 0.6 Å in this narrow cell, so its energy may depend on the coverage. ", "In r²SCAN and RPBE, on the faces, the cell without the guest is magnetic, which may be an artefact.", "The clean TiSi2 parts more easily within itself, so this isn't where the joint would break, and its own atoms may also gain by staying on the other face.", "So its faces are metastable, and the value of a guest that disturbs them is unsure by up to about 3.9 eV."]}}, "structure": {"about": "The lowest form at the interface, relaxed in r²SCAN, in Å, from the guest outwards. The interface is normal to z.", "cell": [[11.873, 4.132, 0.0], [2.315, 12.397, 0.0], [0.306, 0.094, 21.004]], "atoms": "Cl 0.00 0.00 0.00; Ti -0.04 -0.73 -2.37; Ti -2.40 -0.54 -0.35; Ti 2.39 -0.82 -0.24; Si 1.60 -1.44 2.15; Si -1.29 -2.79 -0.53; Si 2.50 1.91 -0.19; Si -2.53 0.39 1.97; Si -0.17 2.11 -2.46; Si 0.50 3.28 -0.28; Si 2.38 0.64 -2.39; N -1.27 0.33 3.17; Si -2.31 0.71 -2.49; Si -2.77 2.16 0.10; Si 1.62 -3.16 -0.39; N 1.72 0.03 3.15; N 0.18 -2.36 2.84; Ti 3.26 0.79 1.98; Si -2.90 -2.20 1.44; Si 2.32 -2.09 -2.41; Si -2.45 -2.04 -2.51; N 0.45 2.74 3.10; Si -0.57 -3.68 1.86; Ti -0.95 3.62 1.91; Si 0.06 -3.50 -2.48; Ti 0.14 -0.56 4.29; Ti 1.98 3.42 2.03; Ti 2.28 3.37 -2.34; Si 4.66 0.73 -0.24; N -2.81 -2.09 3.19; Si -1.25 -0.05 -4.60; Si 3.38 -3.08 1.40; Ti -2.50 3.36 -2.37; Si -4.79 0.52 -0.30; Ti -1.03 2.02 4.28; N 2.88 -2.45 3.04; Ti 1.13 1.32 -4.53; Si 1.19 -1.39 -4.58; Ti -0.11 -4.95 -0.27; N -2.42 3.00 3.16; Ti 1.78 1.76 4.32; N -3.96 0.58 3.03; Si -4.81 -1.97 -0.13; Ti -2.71 -0.42 4.43; Si 4.96 -1.60 0.36; Si -2.54 4.62 -0.16; Si -2.72 -4.49 0.54; N 3.41 2.51 3.15; Ti 4.73 -0.78 -2.27; Si -0.09 4.72 -2.46; Ti -4.77 -0.74 -2.41; Si 1.71 -4.89 1.54; Si 2.46 4.84 -0.11; Ti 3.17 -0.83 4.39; Si -1.25 2.71 -4.59; Ti -1.43 -3.00 4.38; Ti -1.21 -2.78 -4.59; N 4.61 -0.05 3.17; Si 4.67 1.98 -2.36; Si -0.31 5.64 -0.28; Ti 1.48 -3.26 4.40; N 0.31 1.05 5.58; Si 3.50 -0.11 -4.52; N -1.39 -4.63 3.14; Ti 4.71 3.36 -0.18; Si -4.91 1.86 -2.48; Ti -2.42 -4.81 -2.22; Ti -3.88 3.95 1.92; N -1.28 -1.35 5.58; Ti 2.35 -4.89 -2.30; Ti -3.62 1.31 -4.56; Si -3.55 -1.40 -4.62; N 1.59 -1.57 5.56; N 1.42 -4.92 3.24; Si -4.61 -3.28 -2.44; N -0.78 5.35 3.01; Si 1.08 4.06 -4.55; Ti -3.85 2.25 4.34; Ti 0.56 4.42 4.40; Si 4.75 -3.39 -2.35; N -2.54 1.28 5.62; Si 4.91 3.26 2.27; Si 1.15 -4.24 -4.55; N 2.11 5.08 3.16; Si 3.53 2.71 -4.53; Ti 3.53 -2.82 -4.50; Ti 0.83 6.06 1.95; N 3.19 0.83 5.63; Ti 4.68 1.55 4.48; Ti -4.30 -2.82 4.32; Ti -2.26 4.65 4.35; N -0.94 3.67 5.61; N -5.74 -1.82 3.19; Si -4.86 -4.74 -0.62; N -0.01 -3.97 5.59; N 1.95 3.44 5.61; Si 1.12 -0.08 -6.77; Si 2.20 6.06 -2.39; Ti -1.18 0.30 6.82; Si -1.21 -1.32 -6.73; Ti 3.43 4.19 4.40; N -4.44 -4.46 3.10; Ti -5.78 -3.48 1.94; Ti 1.72 0.07 6.81; Ti -5.46 -0.21 4.44; Ti 4.39 -3.46 4.31; Ti -1.19 1.35 -6.82; Si -3.71 4.05 -4.47; Si 4.69 4.76 -2.37; N -4.16 -1.17 5.65; Si -3.61 -4.21 -4.53; Ti -0.09 -5.69 4.36; Si -1.19 -5.49 -4.50; Ti 0.09 -2.29 6.85; Si 1.15 2.73 -6.62; N -2.91 -3.75 5.58; Ti 0.45 2.74 6.83; Ti 1.15 -2.82 -6.74; N 4.48 -1.79 5.63; Ti -3.06 -5.37 4.26; Si 4.58 6.00 -0.15; N 2.88 -4.18 5.59; N 5.02 4.80 3.20; Ti -2.78 -2.07 6.85; Si -3.67 -0.11 -6.74; Si 3.55 -1.46 -6.66; Ti 3.50 1.30 -6.74; Ti -4.56 -6.08 1.79; N -3.80 3.91 5.59; Ti -2.43 2.95 6.86; Ti 3.47 5.45 -4.50; Ti 2.98 -2.50 6.85; Si -1.22 4.10 -6.62; Ti -5.98 -2.77 -4.51; Si -1.24 -4.18 -6.69; Si -3.57 2.77 -6.60; Ti -4.05 0.53 6.91; Ti 3.34 2.50 6.88; N 0.22 -0.63 8.04; N 4.86 3.23 5.67; Ti -3.64 -2.83 -6.80; Ti 4.59 -0.11 6.93; N -1.06 2.00 8.07; Si -4.86 -6.41 -2.40; Si 5.79 4.07 -4.53; Ti -1.50 -4.69 6.82; N 1.83 1.79 8.07; Si 3.43 4.05 -6.65; Ti 1.36 -4.90 6.84; N -2.65 -0.42 8.12; Si 3.51 -4.23 -6.62; N -1.64 -6.33 5.60; N -1.40 -3.04 8.06; N 3.07 -0.82 8.14; Ti 6.40 5.63 1.93; Ti 1.11 5.50 -6.71; Ti -0.80 5.34 6.89; N -5.79 -3.53 5.63; N 1.47 -3.23 8.07; Ti 2.07 5.10 6.91; N 3.60 5.83 5.63; Ti -5.95 -5.21 4.31; Ti -3.60 -6.92 -4.53; Si -0.12 -2.06 -8.80; Ti -5.63 -1.85 6.90; Si -0.04 0.47 -9.14; Si -5.92 -5.51 -4.43; N 0.55 4.39 8.12; N -3.92 2.20 8.10; Ti 0.32 1.04 9.26; Ti -4.39 -4.48 6.90; Si -3.50 -5.55 -6.65; Si 5.91 2.78 -6.67; Ti 5.14 6.53 4.33; Ti 2.42 -0.87 -9.03; Si 2.35 2.30 -8.80; Ti -2.51 -0.67 -9.07; N -4.51 -6.10 5.61; Si -2.51 2.36 -8.82; Ti -1.25 -1.38 9.29; Ti -0.03 3.42 -8.85; N 4.71 1.57 8.15; Ti 1.57 -1.57 9.36; N -4.29 -2.81 8.14; N -2.31 4.62 8.12; N -5.98 -6.85 3.15; Ti -2.53 1.23 9.33; N 3.46 4.16 8.12; Ti 4.97 4.89 6.88; Si 2.48 -3.54 -8.81; N 4.36 -3.43 8.10; Si -6.03 -4.26 -6.51; N -0.15 -5.63 8.10; Si -4.57 0.93 -8.74; Si 4.70 0.18 -8.75; Ti 3.18 0.87 9.39; Si -2.53 -3.36 -9.05; Si 6.84 7.41 -0.51; Si 5.87 6.85 -4.53; Ti -0.94 3.64 9.38; Si -2.35 4.75 -8.61; Ti -0.01 -3.95 9.32; Ti 0.08 -4.88 -8.87; Ti 1.93 3.47 9.35; Si 3.56 6.86 -6.64; N -3.02 -5.41 8.13; Si 4.90 -2.22 -8.71; N 6.50 5.62 5.61; Si 2.28 4.80 -8.79; N 6.58 7.24 3.12; Ti -4.13 -1.14 9.42; Ti 5.86 5.45 -6.72; Ti -2.93 -3.73 9.32; N 1.28 0.09 -10.43; Si -5.33 -2.40 -8.75; Ti 4.44 -1.77 9.39; Ti 4.62 3.38 -8.88; N -1.37 0.21 -10.49; Ti 2.85 -4.16 9.33; Ti -4.79 3.50 -8.82; N 0.09 -2.33 10.48; N 0.44 2.68 10.40; Ti -3.82 3.86 9.36; N 2.59 -2.59 -10.38; Si -2.41 -6.14 -8.85; Ti 4.84 3.25 9.38; Ti -4.82 -4.87 -8.67; N 6.35 3.94 8.15; N -2.96 -2.25 -10.41; N -2.43 2.85 10.45; N 3.05 2.45 -10.44; Ti -5.91 -6.93 -6.55; N -4.27 0.38 -10.39; N 4.17 -0.13 -10.45; N -1.85 -4.80 -10.01; N -1.13 5.22 -9.98; N -5.90 -5.18 8.16; Ti -6.02 -6.84 6.86; Ti -1.63 -6.34 9.36; N 1.37 -4.87 10.41; Ti 3.57 5.85 9.32; N 5.08 6.56 8.11; Ti -5.81 -3.51 9.43; Si 4.63 6.02 -8.90; N 1.76 5.03 -10.49; Ti 6.56 7.28 6.85; N -5.93 -1.85 -10.33; Ti -4.57 -6.13 9.43; N -4.38 -4.47 10.44; N 4.65 4.90 -10.37; Ti 6.49 5.62 9.38; N -6.44 -6.99 -10.34; N 6.56 7.27 10.42"}, "notes_on_the_results": {"doubts": ["A form that counts at the interface moves three or more of the host's atoms by over 0.6 Å in this narrow cell, so its energy may depend on the coverage. "]}, "run_times": ["relaxations with the learned potential PET-MAD, which propose the guest's sites, 3 runs (96 to 253 atoms): 51 to 1,468 s each on 16 vCPUs (AMD EPYC, Intel Xeon).", "r²SCAN relaxation, 2 runs (96 atoms): 71 to 296 s each on 8 vCPUs (AMD EPYC, Intel Xeon).", "r²SCAN single point, with a search for lower electronic states, in the DFT code, 2 runs (96 atoms): 318 to 926 s each on 8 vCPUs (AMD EPYC, Intel Xeon).", "PBEsol stresses of the perfect crystal, for its lattice, in the DFT code (6 atoms): 76 s on 16 vCPUs (AMD EPYC).", "PBEsol single point, with a search for lower electronic states, in the DFT code, 2 runs (96 atoms): 182 to 199 s each on 8 vCPUs (AMD EPYC).", "RPBE stresses of the perfect crystal, for its lattice, in the DFT code (6 atoms): 59 s on 16 vCPUs (AMD EPYC).", "RPBE single point, with a search for lower electronic states, in the DFT code, 2 runs (96 atoms): 148 to 330 s each on 8 vCPUs (AMD EPYC, Intel Xeon).", "r²SCAN relaxation, 14 runs (253 atoms): 21 to 61 s each on one H100.", "r²SCAN relaxation, 18 runs (253 atoms): 400 to 2,666 s each on 16 vCPUs (AMD EPYC, Intel Xeon, Intel Xeon 6975P-C).", "r²SCAN single point, with a search for lower electronic states, in the DFT code (253 atoms): 1,067 s on 32 vCPUs (AMD EPYC).", "r²SCAN single point, with a search for lower electronic states, in the DFT code, 11 runs (253 atoms): 57 to 189 s each on one H100.", "PBEsol single point, with a search for lower electronic states, in the DFT code, 4 runs (253 atoms): 36 to 71 s each on one H100.", "PBEsol single point, with a search for lower electronic states, in the DFT code (253 atoms): 901 s on 32 vCPUs (Intel Xeon).", "RPBE single point, with a search for lower electronic states, in the DFT code, 4 runs (253 atoms): 35 to 83 s each on one H100.", "RPBE single point, with a search for lower electronic states, in the DFT code (253 atoms): 505 s on 32 vCPUs (AMD EPYC).", "r²SCAN single point, with a search for lower electronic states, in the DFT code, in which at least one calculation stopped for want of memory (253 atoms): 2,854 s on 32 vCPUs (Intel Xeon)."]}